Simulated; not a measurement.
{"step": "Ti(CH3CH(CH3)O)2(NH3)* → Ti(CH3CH(CH3)OH)(CH3CH(CH3)O)(NH2)*", "face": "TiN(100)", "about": "Part of a network of reactions for the thermal atomic layer deposition of TiN on itself. The slab was cut from the crystal at rev-vdW-DF2's lattice (a = 4.230 Å), and is 6.4 Å thick, with its lowest 50% of atoms held and N and Ti outermost. In rev-vdW-DF2 it had the lowest surface energy of 6 endings with the film's own formula, of 6 low-index faces that aren't polar, each in its smallest cell. In rev-vdW-DF2's tests of this slab with Cl, CO and an adatom, a finer k-mesh than the energies' moved an energy of adsorption by up to 0.03 eV (1.4%), a wider cell (where the site was the same) by 0.010 eV (0.5%), and more held layers by 0.12 eV (6.2%), where the percentages are of those energies' mean size. Its low work function can bring the program's warning of density in the vacuum, but 7.5 Å more vacuum moved the energies of NH₃, NH₂ and Br by under 0.001 eV (0.1% of their binding). Vibrations are taken on a rigid slab, so by the reduced mass the stretch of a bond to one of its N, other than H's, can be a quarter or more too low.", "method": "Plane-wave PAW DFT in our DFT code. rev-vdW-DF2 made the structures and vibrations, from starts that learned potentials proposed, and r²SCAN+rVV10, optB88-vdW and RPBE are single points on those structures. optB88-vdW is close kin to rev-vdW-DF2, so their agreement shows little, and RPBE has no dispersion, so it binds large fragments too weakly. A star marks what is adsorbed. Each fragment is alone in its cell on a clean face, where a film that grows is crowded and rough. Energies are electronic, with no zero-point energy unless they say so. The slab is Ti60N60, with its lowest 60 atoms held, in a cell of 1.34 nm² by 25 Å, with a dipole correction. Its k-mesh is 2×2 shifted for structures and 2×2 shifted for energies, which are extrapolated from a Gaussian smearing of 0.2 eV. Each energy had a search for lower electronic states. rev-vdW-DF2's also tested for a magnet, and the other methods have spin only where it found one. Wavenumbers are with the slab held still, so by the reduced mass the stretch of a bond to one of its atoms is too low, by up to about half where that atom is much the lighter. Reactants and products are each at their lowest found, and apart, from runs that aren't among those timed here. Atoms count as bonded within 1.22 times the sum of their covalent radii plus 0.1 Å, and hollows of different stacking aren't told apart.", "search": "The learned potential PET-MAD began 18 scans and 40 guesses with the bonds half made, and refined the lowest, which it also tried at 24 other places. Another learned potential climbed from 32 copies of the lowest tops. DFT tried 3 of the lowest paths, and a lower one may exist. Moves between sites and conformers are taken to be faster than the step. One calculator jumped between all these structures, which is the likely cause of any warning on its trajectory's energy.", "known_errors": ["Against 15 barriers of small molecules on Ru, Rh, Ir and NiAl, derived from measurements (three are those of functionals that match molecular beams, one of them RPBE), the mean absolute error was 0.41 eV (46% of the mean size) in rev-vdW-DF2, 0.50 (55%) in r²SCAN+rVV10, 0.35 (39%) in optB88-vdW and 0.16 (18%) in RPBE. On average rev-vdW-DF2 put the 7 from the gas 0.56 eV (77%) too low, the 5 splittings on the surface 0.29 eV (31%) too low and the 3 recombinations 0.28 eV (22%) too high. In rev-vdW-DF2, 29 differences between them of over 0.2 eV (0.87 on average) were 58% off, and 86% had the right sign. So rev-vdW-DF2 missed our pass mark (0.2 eV and 25%, with differences under 50% off and 85% right in sign). RPBE met it. Trends between faces are barely tested. No measured case had a halogen, a precursor or a large ligand, or was on Mo or a silicide.", "In all 26 whole reactions that were checked against tabulated enthalpies (of metal halides, carbonyls and RuO₄), all four methods put the way from the gaseous precursor to the film too far uphill, by a mean 1.6 to 1.9 eV a molecule (47% to 57% of the mean size). Their spread doesn't show this error, and how it's shared among the steps is unknown.", "A random 162 steps were searched again on PET-MAD alone, about three times as hard and from another seed. In rev-vdW-DF2 its top was over 0.1 eV lower (about 14% of a typical barrier) in 24, and that much higher in 11. Only 10 of the lower ones were converged saddles that lead to the products, and those were at most 0.5 eV lower.", "As a test of the program alone, VASP made r²SCAN+rVV10 single points on the same structures for 1099 steps of smaller fragments without spin. Its barriers differed from our DFT code's by a mean 0.004 eV (0.6% of their mean size), and by at most 0.03."], "outcome": "The top is a saddle that was converged on DFT's forces, with a negative curvature along its mode. DFT relaxations from its two sides gave the structures before and after it. Those could stop at 0.05 eV/Å, so either may be a shelf and no true minimum.", "top_above_the_reactants_eV": {"rev-vdW-DF2": 1.05, "r²SCAN+rVV10": 1.04, "optB88-vdW": 1.1, "RPBE": 0.97, "range": "0.13 eV, 13% of their mean size (0.06 eV without RPBE)"}, "reaction_energy_eV": {"rev-vdW-DF2": 0.78, "r²SCAN+rVV10": 0.77, "optB88-vdW": 0.8, "RPBE": 0.67, "range": "0.13 eV, 17% of their mean size (0.03 eV without RPBE)", "signs": "agree"}, "rates": {"about": "By transition-state theory, at kT/h over the highest in free energy of the top and the two sides, with no tunnelling, diffusion or count of equivalent paths. Where two fragments meet, a constant is per site, and is to be multiplied by both coverages. The adsorbate's atoms vibrate harmonically on a rigid slab, with imaginary modes and those under 50 cm⁻¹ raised to that, which understates the entropy of what is loosely bound.", "°C": [200, 300, 400], "forward": {"rev-vdW-DF2_zero_point_change_to_the_top_eV": -0.1, "rev-vdW-DF2_prefactor_over_the_top_at_300_°C_per_s": "1.6e+12", "log10_rate_constant_per_s": {"rev-vdW-DF2": [2.1, 3.9, 5.1], "r²SCAN+rVV10": [2.2, 4.0, 5.2], "optB88-vdW": [1.6, 3.4, 4.8], "RPBE": [3.0, 4.6, 5.7], "range": [1.4, 1.2, 0.9], "range_without_RPBE": [0.6, 0.6, 0.4]}}, "backward": {"rev-vdW-DF2_zero_point_change_to_the_top_eV": -0.11, "rev-vdW-DF2_prefactor_over_the_top_at_300_°C_per_s": "6.4e+12", "log10_rate_constant_per_s": {"rev-vdW-DF2": [11.0, 11.3, 11.5], "r²SCAN+rVV10": [11.1, 11.4, 11.6], "optB88-vdW": [10.7, 11.1, 11.4], "RPBE": [10.7, 11.1, 11.3], "range": [0.4, 0.3, 0.3], "range_without_RPBE": [0.4, 0.3, 0.2]}}}, "in_rev-vdW-DF2": {"apart": {"Ti(CH3CH(CH3)O)2(NH3)*": "Ti to 1 N and 4 Ti; O to 1 Ti (×2)", "Ti(CH3CH(CH3)OH)(CH3CH(CH3)O)(NH2)*": "Ti to 1 N and 4 Ti; O to 1 Ti; N to 1 Ti"}, "along_the_path": {"before": {"eV_against_the_top_on_the_structures_mesh": -0.53, "parting_N24–H26_Å": 1.03, "forming_O12–H26_Å": 2.25, "bonded": "Ti to 1 N and 4 Ti; O to 1 Ti; N to 1 Ti"}, "top": {"eV_against_the_top_on_the_structures_mesh": 0.0, "parting_N24–H26_Å": 1.36, "forming_O12–H26_Å": 1.19, "bonded": "Ti to 1 N and 4 Ti; O to 1 Ti; N to 1 Ti"}, "after": {"eV_against_the_top_on_the_structures_mesh": -0.28, "parting_N24–H26_Å": 2.61, "forming_O12–H26_Å": 0.98, "bonded": "Ti to 1 N and 4 Ti; O to 1 Ti; N to 1 Ti"}}, "at_the_top": {"bonds_to_the_slab_Å": {"Ti1–N(s)": [1.93], "Ti1–Ti(s)": [2.88, 2.88, 2.97, 3.08], "O23–Ti(s)": [2.12], "N24–Ti(s)": [2.35]}, "own_bonds_Å": {"C2–C6": 1.52, "C6–C8": 1.52, "Ti1–O12": 2.07, "C6–O12": 1.43, "C13–C17": 1.52, "C17–C19": 1.52, "Ti1–O23": 1.91, "C17–O23": 1.43, "Ti1–N24": 2.23, "Ti1–H26": 2.09, "O12–H26": 1.19}, "bader_charge_e": -0.01, "bader_charges_e": {"Ti1": 1.36, "C2": 0.03, "C6": 0.52, "C8": 0.01, "O12": -1.17, "C13": 0.02, "C17": 0.52, "C19": 0.02, "O23": -1.17, "N24": -1.27}, "work_function_eV": {"clean": 3.18, "with_it": 2.82}, "d_band_centre_of_the_bonded_atoms_when_clean_eV": 0.79, "largest_move_of_a_slab_atom_Å": 0.14, "wavenumbers_cm-1": "982i 31 40 43 49 71 82 87 129 136 136 165 176 204 232 243 248 270 279 317 351 384 402 410 426 429 441 500 573 576 629 705 825 828 895 898 905 913 945 960 1100 1105 1111 1119 1148 1150 1311 1316 1318 1324 1327 1339 1341 1344 1361 1416 1426 1430 1431 1436 1439 1452 1454 1470 1744 2888 2891 2909 2918 2923 2941 2981 2987 2990 3003 3010 3011 3015 3022 3338 3424", "structure_Å": "Ti1 0.00 0.00 1.92; C2 0.97 -1.50 6.03; H3 1.79 -1.85 6.66; H4 0.16 -2.25 6.05; H5 0.58 -0.56 6.45; C6 1.45 -1.28 4.59; H7 2.25 -0.52 4.59; C8 1.98 -2.56 3.96; H9 1.20 -3.34 3.94; H10 2.30 -2.37 2.92; H11 2.84 -2.95 4.52; O12 0.37 -0.74 3.82; C13 0.73 3.80 3.26; H14 1.09 4.41 2.42; H15 0.99 4.32 4.19; H16 -0.37 3.72 3.20; C17 1.37 2.42 3.22; H18 1.05 1.86 4.12; C19 2.89 2.48 3.21; H20 3.32 1.48 3.08; H21 3.24 3.13 2.38; H22 3.27 2.91 4.15; O23 0.90 1.68 2.09; N24 -1.24 -1.82 2.30; H25 -1.05 -2.83 2.28; H26 -0.45 -1.46 3.35; H27 -2.23 -1.70 2.54; Ti(s) -2.03 1.16 -0.09; Ti(s) 0.98 1.89 -0.02; Ti(s) -1.26 -1.83 -0.04; Ti(s) 1.75 -1.11 -0.08; N(s) -0.14 0.03 0.00"}}, "run_times": ["a search for a fragment's poses with the learned potential PET-MAD (147 atoms): 950 s on 16 vCPUs (AMD EPYC).", "a search for a step's saddles with the learned potential PET-MAD (147 atoms): 1,408 s on 16 vCPUs (Intel Xeon).", "rev-vdW-DF2 search for a saddle and its ends in our DFT code, with the learned potential PET-MAD choosing the steps, 2 runs (147 atoms): 2,386 to 6,744 s each on 16 vCPUs (Intel Xeon).", "rev-vdW-DF2 relaxation of a slab in our DFT code (120 atoms): 53 s on 16 vCPUs (AMD EPYC).", "rev-vdW-DF2 single point on a slab in our DFT code, with a search for lower electronic states, 3 runs (120 to 147 atoms): 85 to 949 s each on 16 vCPUs (AMD EPYC, Intel Xeon).", "r²SCAN+rVV10 single point on a slab in our DFT code, with a search for lower electronic states, 2 runs (120 to 147 atoms): 208 to 297 s each on 16 vCPUs (AMD EPYC, Intel Xeon).", "optB88-vdW single point on a slab in our DFT code, with a search for lower electronic states, 2 runs (120 to 147 atoms): 63 to 136 s each on 16 vCPUs (AMD EPYC, Intel Xeon).", "RPBE single point on a slab in our DFT code, with a search for lower electronic states, 2 runs (120 to 147 atoms): 36 to 45 s each on 16 vCPUs (AMD EPYC, Intel Xeon).", "searches for saddles and their ends with a learned potential, and not DFT (147 atoms): 35 s on one shared H100.", "rev-vdW-DF2 force constants of an adsorbate by finite differences in our DFT code, 5 runs (147 atoms): 832 to 1,654 s each on 16 vCPUs (AMD EPYC, Intel Xeon)."]}